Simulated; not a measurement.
{"formula": "FeNpBr6", "space_group": "P-31m", "property": "relaxed structure and formation energy", "method": {"name": "r²SCAN+U+rVV10 (U = 2.5 eV on Fe)", "program": "dft", "known_error": "On oxides and halides with a U in our tests, it missed measured formation enthalpies by 0.03 eV per atom and volumes by 2% on average."}, "notes": ["A learned potential took the relaxation's first steps, and DFT finished it. No distortion of lower symmetry was looked for, except any that an order of spins or orbitals brings, so the crystal may be unstable against one.", "The values with spin–orbit coupling rest on a further run, with no atom moved and the spins started along c. All the others leave it out. With Pa to Cm we haven't tested the coupling's effect on the formation energy against measurement, and it can differ much between functionals and between programs.", "The hull is built from a list of measured and predicted phases of these elements, in the same method. Most of those were relaxed by a learned potential and then loosely by DFT, which in a few left the potential's cell as it was.", "The energies of the metals with a U, and of O₂, F₂ and Cl₂, each have a shift that is fitted to measured formation enthalpies.", "The formation energy is relative to Fe's fitted energy, α-Np and solid Br₂.", "A partly filled 5f shell has several states in r²SCAN, and a calculation can end in one that is up to 0.1 eV per atom above the lowest, with another gap and another ranking of the magnetic orders.", "The moments on neptunium are the spins alone, without the orbital moment, which opposes the spin and is usually as large or larger. The real moments on neptunium, and their order, may be quite different, or they may vanish.", "Neptunium has no stable isotope, so this crystal is radioactive.", "Its gap is called direct or indirect in the zone of the magnetic cell, which is twice as large as the crystal's primitive cell and folds its bands. r²SCAN puts the filled 5f levels of neptunium too high and the empty ones too low, so the real gap may be much wider than r²SCAN's, as it was by 1.5 to 2 eV in our tests of three dioxides.", "r²SCAN+U+rVV10 can choose the wrong magnetic order, or give one to a crystal that really has none."], "caution": "Some of these results are doubtful; see the notes after them.", "values": {"formation_energy_eV_per_atom": -1.318, "energy_above_hull_meV_per_atom": 0, "band_gap_eV": 1.52, "gap_is_direct": false, "least_direct_gap_eV": 1.63, "density_g_per_cm3": 5.06, "volume_Å3_per_atom": 31.66, "magnetic_order": "antiferromagnetic", "kind_of_order_is_decided_in_this_method": true, "net_moment_μB_per_formula_unit": 0.0, "formation_energy_with_spin_orbit_eV_per_atom": -1.312, "band_gap_with_spin_orbit_eV": 1.48, "dimensions_of_bonding": 1, "is_polar": false, "nearest_neighbours_Å": {"Fe–Br": 2.64, "Np–Br": 2.77}, "neighbours": {"Fe": "6 Br at 2.64 Å and 2 Np at 3.29 Å [FeBr₆ octahedron]", "Np": "6 Br at 2.77 Å and 2 Fe at 3.29 Å [NpBr₆ octahedron, angles 84 to 96°]", "Br": "1 Fe at 2.64 Å and 1 Np at 2.77 Å"}, "lowest_mixture_of_other_formulas": [{"formula": "NpBr4", "space_group": "I4_1/a", "share_of_atoms": 0.625, "formation_energy_eV_per_atom": -1.599, "structure_is_by_analogy": true}, {"formula": "FeBr2", "space_group": "P-3m1", "share_of_atoms": 0.375, "formation_energy_eV_per_atom": -0.838, "structure_is_from": "the Materials Project"}], "energy_above_that_mixture_meV_per_atom": -4}, "structure": {"cell": {"a": 6.672, "c": 6.571}, "sites": [["Fe", "1a", 0, 0, 0], ["Np", "1b", 0, 0, 0.5], ["Br", "6k", 0.321, 0, 0.2338]], "relaxed_in": "r²SCAN+U+rVV10 (U = 2.5 eV on Fe)", "before_relaxation": {"source": "a calculated one from the Alexandria database", "space_group": "C2/m", "cell": {"a": 7.675, "b": 12.462, "c": 6.559, "beta": 94.45}, "sites": [["Fe", "2a", 0, 0, 0], ["Np", "2c", 0, 0, 0.5], ["Br", "4i", 0.2797, 0, 0.796], ["Br", "8j", 0.14, 0.1488, 0.2422]]}}, "notes_on_the_results": {"notes": ["The crystal's relaxation began in space group C2/m with 8 atoms in the primitive cell, and ended within 0.03 Å of the higher symmetry of space group P-31m.", "Through its 6 Br, Fe shares faces with 2 Np. Through its 6 Br, Np shares faces with 2 Fe.", "The strongest bonds, judged by their lengths, form chains, and the shortest contact between those is Br–Br at 3.89 Å.", "Another structure of this formula, one from Alexandria in space group C2/m, is level with the crystal, and has nearly the same volume.", "Occupations of the d shells' natural orbitals, out of 1 for each spin, with U = 2.5 eV on Fe: Fe, majority 1.00 × 4, 0.98 and minority 0.91, 0.15 × 2, 0.03 × 2.", "The electrons with a U may settle in several states, and this is the lowest that a search found in this cell."]}, "run_times": {"relaxation_and_ground_state": ["The learned potential PET-OMat, first guess at the structure, which DFT may not use (8 atoms): 9 s on 4 vCPUs (AMD EPYC).", "r²SCAN+U+rVV10 single point, 9 runs: from 23 s (8 atoms, 32 k-points, spin-polarised, light settings) to 88 s (8 atoms, 36 k-points, spin-polarised) on 4 vCPUs, summing to 6.8 min.", "r²SCAN+U+rVV10 single point, 12 runs (spin-polarised, light settings): from 9 s (16 atoms, 12 k-points) to 52 s (16 atoms, 24 k-points) on 16 vCPUs, summing to 4.6 min.", "r²SCAN+U+rVV10 search for the lowest filling of the orbitals, 2 runs (spin-polarised, light settings): 99 s (8 atoms, 8 k-points) and 1.9 min (16 atoms, 9 k-points) on 4 vCPUs.", "r²SCAN+U+rVV10 relaxation, 10 runs (spin-polarised): from 46 s (8 atoms, 192 k-points, 2 steps) to 5.0 min (8 atoms, 36 k-points, 14 steps) on 16 vCPUs, summing to 20 min.", "r²SCAN+U+rVV10 single point with band energies, 3 runs (16 atoms, spin-polarised): from 85 s (18 k-points, bands at 12 k-points) to 9.7 min (96 k-points, bands at 72 k-points) on 16 vCPUs, summing to 18 min.", "r²SCAN+U+rVV10+SOC single point with band energies (16 atoms, 18 k-points, bands at 12 k-points): 3.6 min on 16 vCPUs (Intel Xeon).", "Together these used 13 vCPU-hours."]}}